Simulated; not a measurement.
{"formula": "PdTeO4", "space_group": "Pbcn", "property": "effective masses", "method": {"name": "r²SCAN without spin–orbit coupling or phonons, as the bare bands' conductivity masses, averaged over each edge's carriers at 300 K", "program": "The DFT code and BoltzTraP2 26.3.1", "known_error": "We have no test on magnets, whose masses depend strongly on the functional."}, "notes": ["A carrier's mass is the harmonic mean over directions.", "The distance to the next band is the least at one k-point, among the states within 0.1 eV of the edge.", "Spin–orbit coupling on its heavy atoms can change the masses markedly.", "The moments are held in their order, which a real crystal may have lost at 300 K. Another order, even of nearly the same energy, can halve or double a heavy mass.", "Coordinates of k are in the reciprocal axes of the conventional cell.", "The remaining notes are on the crystal's structure and ground state.", "r²SCAN can choose the wrong magnetic order, or give one to a crystal that really has none."], "caution": "Some of these results are doubtful; see the notes after them.", "values": {"electron_mass_mₑ": 0.64, "electron_masses_by_direction_mₑ": {"along b": 0.52, "along a": 0.67, "along c": 0.79}, "electron_density_of_states_mass_mₑ": 0.93, "effective_density_of_conduction_states_at_300_K_per_cm3": 2.2e+19, "conduction_bottom_at": "Γ", "distance_to_the_next_conduction_band_of_its_spin_eV": 0.58, "hole_mass_mₑ": 2.7, "hole_masses_by_direction_mₑ": {"along c": 2.2, "along a": 2.5, "along b": 4.4}, "hole_density_of_states_mass_mₑ": 8.1, "effective_density_of_valence_states_at_300_K_per_cm3": 5.8e+20, "valence_top_at": "zone-boundary point k = (0, 0.5, 0)", "distance_to_the_next_valence_band_of_its_spin_eV": 0.0}, "structure": {"cell": {"a": 4.779, "b": 5.655, "c": 10.674}, "sites": [["Pd", "4a", 0, 0, 0], ["Te", "4c", 0, 0.3277, 0.25], ["O", "8d", 0.179, 0.3011, 0.0933], ["O", "8d", 0.243, 0.0648, 0.3207]], "relaxed_in": "r²SCAN", "starting_structure": "a calculated one from the Alexandria database"}, "ground_state": {"method": "r²SCAN", "program": "dft", "energy_above_hull_meV_per_atom": 68, "magnetic_order": "antiferromagnetic"}, "notes_on_the_results": {"notes": ["HSE06 puts the valence top near k = (0.36, 0.5, 0.37), so the holes' masses may differ from these.", "The gap of these bands, 0.27 eV, is well under HSE06's, 1.21, but HSE06 can overstate the gaps of such compounds, so either may be the nearer.", "The real crystal may be a metal, without these band edges.", "The remaining notes are on the crystal's structure and ground state.", "Without a U, the gap in r²SCAN of a compound with moments on an open d shell can be several times too narrow."]}, "run_times": {"this_property": ["r²SCAN single point with band energies, 7 runs (24 atoms, 144 k-points, spin-polarised): from 24 s (bands at 2 k-points) to 1.7 min (bands at 218 k-points) on 16 vCPUs, summing to 6.8 min.", "BoltzTraP2, band interpolation and Boltzmann transport (24 atoms, 10 bands, 787 irreducible k-points): 36 s on 4 vCPUs (AMD EPYC).", "Together these used 1.8 vCPU-hours."]}}